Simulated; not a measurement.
{"formula": "ErPd2Ge", "space_group": "Pnma", "property": "Bader charges", "method": {"name": "r²SCAN, with Bader's analysis of the density", "program": "our DFT code", "known_error": "In our tests on ten compounds of lanthanides with 4f in the core, our DFT code's charge on the lanthanide was 0.03 to 0.08 e higher than VASP's, and no other element's differed by more."}, "notes": ["A Bader charge is not an oxidation state: in a salt it's usually smaller, and in an alloy it also counts how the atoms share the space.", "Our own script averages the atoms' charges, and gives any maximum of the density on a bond between two like atoms of a non-metal or metalloid to those atoms.", "Electrons between the atoms, as in an electride, count as an atom's unless the density has a maximum there.", "The remaining notes are on the crystal's structure and ground state.", "Er is calculated as trivalent, with its 4f electrons held in the core, so their moment and levels are left out. Its PAW file is pslibrary's, regenerated with an added f projector that was set by agreement with VASP."], "structure": {"cell": {"a": 7.29, "b": 7.063, "c": 5.545}, "sites": [["Er", "4c", 0.0285, 0.25, 0.1472], ["Pd", "8d", 0.1835, 0.051, 0.5855], ["Ge", "4c", 0.3804, 0.25, 0.8548]], "relaxed_in": "r²SCAN", "starting_structure": "a calculated one from the Materials Project"}, "values": {"mean_charges_e": {"Er": 1.69, "Pd": -0.77, "Ge": -0.15}, "mean_basin_volumes_Å3": {"Er": 15.5, "Pd": 19.9, "Ge": 16.1}}, "ground_state": {"method": "r²SCAN", "program": "our DFT code", "energy_above_hull_meV_per_atom": 0, "magnetic_order_without_4f_moments": "none"}, "run_times": {"this_property": ["Our DFT code, r²SCAN single point with Bader charges (16 atoms, 300 k-points): 27 s on 16 vCPUs (AMD EPYC)."]}}